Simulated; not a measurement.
{"formula": "Li8ThSe6", "space_group": "R-3", "property": "band gap", "method": {"name": "HSE06, without phonons or spin–orbit coupling, but for the values that name the coupling", "program": "dft", "known_error": "In our tests on 150 semiconductors to which it gave 1 to 4 eV, HSE06 missed the measured gap by 0.3 eV on average, and was up to about 1 eV too narrow in ionic ones."}, "notes": ["HSE06's band edges were sought on its k-mesh, at points where the ground state's bands lie at or near their edges, and where its own levels pointed to a narrower gap. So a place that symmetry doesn't fix is usually taken from those bands, and is only rough.", "The change that spin–orbit coupling makes to the gap is from HSE06 made self-consistent with it.", "In our tests on 16 gaps under 4 eV, HSE06 with the coupling was 0.2 eV narrower than measured on average, and it can be 1 eV narrower in an ionic crystal.", "Coordinates of k are in the reciprocal axes of the conventional cell."], "values": {"band_gap_eV": 3.86, "gap_type": "indirect", "valence_top_at": "Γ", "conduction_bottom_at": "near k = (0.41, 0.18, 0.06)", "least_direct_gap_eV": 4.02, "least_direct_gap_at": "near k = (0.63, −0.33, 0.17)", "band_gap_with_spin_orbit_eV": 3.71, "least_direct_gap_with_spin_orbit_eV": 3.97}, "structure": {"cell": {"a": 7.217, "c": 20.467}, "sites": [["Li", "6c", 0, 0, 0.3366], ["Li", "18f", 0.0059, 0.3469, 0.876], ["Th", "3a", 0, 0, 0], ["Se", "18f", 0.0034, 0.3406, 0.7486]], "relaxed_in": "r²SCAN", "starting_structure": "a calculated one from the Alexandria database"}, "ground_state": {"method": "r²SCAN", "program": "dft", "energy_above_hull_meV_per_atom": 3, "band_gap_eV": 3.51, "band_gap_with_spin_orbit_eV": 3.37, "magnetic_order": "none"}, "run_times": {"this_property": ["HSE06 single point with band energies, 2 runs (15 atoms, 16 k-points): 13 s (bands at 2 k-points) and 19 s (bands at 4 k-points) on 16 vCPUs (AMD EPYC).", "HSE06+SOC single point with band energies (15 atoms, 16 k-points, bands at 2 k-points): 2.3 min on 16 vCPUs (AMD EPYC).", "Together these used 46 vCPU-minutes."]}}